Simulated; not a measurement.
{"formula": "BaLuCuFeO5", "space_group": "P4mm", "property": "surface energy and band edges", "of": {"face": "(0 0 1)", "terminations": ["O, with Ba at 0.45 Å beneath it as cut", "Fe, with 2 O at 0.54 Å beneath it as cut"]}, "method": {"name": "r²SCAN+U (U = 2.5 eV on Fe) on a slab", "program": "dft"}, "notes": ["The cut breaks 6.8 Fe–O (1.85 Å) bonds per nm², besides 27.2 Ba–O (3.43 Å) contacts, for the two new faces together.", "The slab's two sides differ, so its energy and stress are their means, and any pair of numbers is in the order of the terminations.", "With a U, the d or f electrons at a face may have several states, and no other was sought.", "The slab is bare and stoichiometric. A learned potential (PET-OMat) chose its cut.", "The remaining notes are on the crystal's structure and ground state.", "r²SCAN binds monovalent Cu in oxides too weakly against divalent Cu and the metal, by about 0.1 eV for each Cu atom in our test against measurement. So it makes Cu₂O unstable against CuO and Cu, though the real one is stable.", "r²SCAN+U can choose the wrong magnetic order, or give one to a crystal that really has none."], "caution": "Some of these results are doubtful; see the notes after them.", "structure": {"cell": {"a": 3.834, "c": 7.784}, "sites": [["Ba", "1a", 0, 0, 0], ["Lu", "1a", 0, 0, 0.4647], ["Cu", "1b", 0.5, 0.5, 0.26], ["Fe", "1b", 0.5, 0.5, 0.7043], ["O", "1b", 0.5, 0.5, 0.9424], ["O", "2c", 0.5, 0, 0.2809], ["O", "2c", 0.5, 0, 0.6346]], "relaxed_in": "r²SCAN+U (U = 2.5 eV on Fe)", "starting_structure": "a calculated one from the Materials Project", "slab": {"atoms": 54, "thickness_A": 23.4, "surface_cell": {"a": 5.42, "b": 5.42, "gamma": 90.0}}}, "values": {"mean_surface_energy_J_per_m2": null, "ionisation_energy_eV": null, "electron_affinity_eV": null}, "ground_state": {"method": "r²SCAN+U", "program": "dft", "energy_above_hull_meV_per_atom": 2, "magnetic_order": "antiferromagnetic"}, "notes_on_the_results": {"notes": ["Those differ slightly, which adds to the error of any difference between the runs, and can by itself fail a check.", "As cut, the slab has an electric field inside, from a polar cut or from charge that passes between its sides, and it wasn't relaxed. Another termination of this face needn't have one. Such a field tilts a slab's levels, and makes its energy depend on its thickness. So its figures are unreliable, and none is given as a value.", "The remaining notes are on the crystal's structure and ground state.", "The crystal has moments on Cu, which has no U, and in our tests on such compounds the gap in r²SCAN+U was typically a third of HSE06's."], "on_the_method": {"known_error": "None applies, since it gives no value."}}, "run_times": {"this_property": ["The learned potential PET-OMat, first guess at the structure, which DFT may not use (18 atoms): 13 s on 4 vCPUs (AMD EPYC).", "The learned potential PET-OMat, screening and relaxations of candidate slabs, 8 runs: from 9 s (at most 96 atoms) to 4.1 min (at most 96 atoms, 9 faces) on 16 vCPUs, summing to 15 min.", "r²SCAN+U single point, 21 runs (spin-polarised): from 38 s (18 atoms, 192 k-points) to 22 min (90 atoms, 32 k-points, cell with vacuum) on 16 vCPUs, summing to 2.5 h.", "r²SCAN+U single point, 7 runs (spin-polarised, cell with vacuum): from 7.2 min (144 atoms, 32 k-points) to 65 min (162 atoms, 32 k-points) on 32 vCPUs, summing to 2.7 h.", "r²SCAN+U single point, 3 runs (18 atoms, spin-polarised): from 1.9 min (144 k-points) to 3.2 min (160 k-points) on 4 vCPUs (Intel Xeon), summing to 7.4 min.", "r²SCAN+U single point (90 atoms, 16 k-points, spin-polarised, cell with vacuum): 46 min on 16 vCPUs (Intel Xeon).", "r²SCAN+U single point (90 atoms, 64 k-points, spin-polarised, cell with vacuum): 2.3 h on 32 vCPUs (Intel Xeon).", "r²SCAN+U relaxation in a fixed cell, 2 runs (90 atoms, spin-polarised, cell with vacuum): 12 min (15 k-points, 6 steps) and 14 min (6 k-points, 7 steps) on 16 vCPUs (Intel Xeon).", "r²SCAN+U relaxation in a fixed cell (144 atoms, 15 k-points, spin-polarised, cell with vacuum, 7 steps): 21 min on 32 vCPUs (Intel Xeon).", "HSE06 single point with band energies (18 atoms, 32 k-points, bands at 2 k-points, spin-polarised): 55 s on 16 vCPUs (Intel Xeon).", "r²SCAN+U single point with band energies, 2 runs (18 atoms, bands at 1 k-point, spin-polarised): 9 s (32 k-points) and 19 s (147 k-points) on 4 vCPUs (AMD EPYC).", "HSE06 single point (90 atoms, 6 k-points, spin-polarised, cell with vacuum): 13 min on 32 vCPUs (Intel Xeon).", "Together these used 243 vCPU-hours.", "These runs were for 9 cuts of its faces together."]}}